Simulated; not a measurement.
{"formula": "AgNb2F12", "space_group": "P-1", "property": "dielectric response", "method": {"name": "r²SCAN+rVV10 finite displacements for the vibrations and the Born charges, by forces and Berry phases, and HSE06 perturbation theory for the electronic permittivity, at 0 K, in its magnetic order", "program": "dft", "known_error": "In our tests of this method on magnetic insulators in which HSE06 gave a value, most of them with a U, the electronic permittivity was typically 5% from the measured one (12 crystals, whose mean errors reached 10%), and the static one typically 7% (15, many measured at room temperature, whose mean errors reached 21%), but no tested crystal was made of layers or chains or had a moment on a 4d or 5d metal."}, "notes": ["Perturbation theory here doesn't take r²SCAN with spin, so the electronic permittivity is HSE06's, on the same structure.", "The indices and the reflectance, at normal incidence, hold well below the gap and above the vibrations, and the polarisability is by Clausius and Mossotti's relation. A single permittivity is a mean over directions, and the single index and the reflectance follow from the mean electronic permittivity. The principal indices are listed lowest first, and the birefringence is their spread.", "Tensors have x along a and y in the plane of a and b, and a Born tensor is that of the atom at its site's listed position, with a row for each direction of the field. An element's sites are numbered in the structure's order.", "The listed frequencies are harmonic, at Γ and transverse, with each degenerate set given once. Stability away from Γ wasn't calculated.", "The remaining notes are on the crystal's structure and ground state.", "Without a U, the gap in r²SCAN+rVV10 of a compound with moments on an open d shell can be several times too narrow.", "r²SCAN+rVV10 can choose the wrong magnetic order, or give one to a crystal that really has none."], "caution": "Some of these results are doubtful; see the notes after them.", "structure": {"cell": {"a": 4.973, "b": 5.422, "c": 8.81, "alpha": 76.46, "beta": 88.35, "gamma": 65.26}, "sites": [["Ag", "1a", 0, 0, 0], ["Nb", "2i", 0.2326, 0.5262, 0.7211], ["F", "2i", 0.1677, 0.2449, 0.2736], ["F", "2i", 0.1807, 0.2804, 0.6239], ["F", "2i", 0.1997, 0.2779, 0.9244], ["F", "2i", 0.2873, 0.7415, 0.8659], ["F", "2i", 0.2954, 0.7512, 0.5453], ["F", "2i", 0.3526, 0.6892, 0.2254]], "relaxed_in": "r²SCAN+rVV10", "starting_structure": "a guess, made by putting other elements into another crystal's structure, and relaxing or resizing it with learned potentials"}, "values": {"static_permittivity": 6.27, "electronic_permittivity": 2.44, "ionic_permittivity": 3.83, "refractive_index": 1.56, "principal_refractive_indices": [1.507, 1.586, 1.593], "birefringence": 0.086, "reflectance_below_the_gap": 0.048, "electronic_polarisability_Å3_per_formula_unit": 16.2, "static_permittivity_tensor": [[5.71, 1.07, -0.58], [1.07, 6.81, 0.26], [-0.58, 0.26, 6.3]], "electronic_permittivity_tensor": [[2.41, 0.04, -0.11], [0.04, 2.52, 0.05], [-0.11, 0.05, 2.39]], "born_charges_e": [{"site": "Ag", "mean": 2.38, "tensor": [[2.2, 0.19, -0.06], [0.13, 2.84, 0.07], [-0.59, 0.07, 2.1]]}, {"site": "Nb", "mean": 5.41, "tensor": [[5.27, 0.01, -0.66], [0.35, 5.4, 0.01], [0.2, 0.19, 5.56]]}, {"site": "F1", "mean": -0.97, "tensor": [[-1.3, 0.59, 0.08], [0.57, -1.04, -0.08], [-0.08, 0.03, -0.55]]}, {"site": "F2", "mean": -0.97, "tensor": [[-0.77, -0.43, -0.2], [-0.49, -1.22, -0.41], [-0.37, -0.56, -0.93]]}, {"site": "F3", "mean": -1.23, "tensor": [[-1.15, -0.6, 0.83], [-0.6, -1.06, 0.84], [0.57, 0.58, -1.47]]}, {"site": "F4", "mean": -1.24, "tensor": [[-0.65, -0.18, -0.15], [-0.3, -1.81, -1.07], [-0.23, -0.89, -1.25]]}, {"site": "F5", "mean": -1.01, "tensor": [[-0.77, -0.22, 0.56], [-0.21, -0.69, 0.34], [0.53, 0.42, -1.58]]}, {"site": "F6", "mean": -1.19, "tensor": [[-1.72, 0.74, -0.43], [0.62, -1.01, 0.33], [-0.34, 0.2, -0.82]]}], "infrared_active_frequencies_cm-1": [74, 80, 100, 104, 132, 139, 160, 175, 195, 211, 225, 244, 266, 323, 350, 450, 497, 596, 664, 684, 713], "permittivity_that_each_adds": [0.14, 0.13, 0.22, 0.16, 0.17, 0.21, 0.3, 0.23, 0.47, 0.4, 0.04, 0.05, 0.02, 0.06, 0.06, 0.36, 0.29, 0.23, 0.13, 0.11, 0.04], "other_optical_frequencies_cm-1": [56, 68, 84, 100, 108, 129, 153, 157, 184, 206, 241, 246, 275, 300, 326, 380, 517, 633, 671, 679, 735], "highest_polar_longitudinal_frequency_cm-1": 757}, "ground_state": {"method": "r²SCAN+rVV10", "program": "dft", "energy_above_hull_meV_per_atom": 0, "magnetic_order": "ferromagnetic", "kind_of_order_is_decided_in_this_method": false}, "notes_on_the_results": {"notes": ["Light that passes straight through the layers has indices of 1.546 and 1.592, which differ by 0.046.", "For a field straight across the layers the static permittivity is 6.30. Of the 3.83 that the ions add to the mean permittivity, 0.47 comes from the vibration at 195 cm⁻¹ (kinetic energy 76% F and 24% Nb), 0.40 from that at 211 cm⁻¹ (62% F and 34% Nb) and 0.36 from that at 450 cm⁻¹ (94% F). The lowest vibration that adds 0.1 or more is at 74 cm⁻¹ (81% F and 17% Ag), and adds 0.14. The polar vibrations' mean frequency, weighted by what each adds and taken over inverse squares, is 158 cm⁻¹.", "The lowest optical vibration's kinetic energy is 67% F and 33% Nb, and the highest one's 83% F and 17% Nb.", "Where the gap without exact exchange is narrow or closed, as it is here, HSE06's electronic permittivity can be far off.", "The structure's symmetry forbids piezoelectricity.", "For comparison, the crystal was relaxed again and calculated wholly in PBEsol, with a U of 5 eV on Ag, without dispersion forces. Its volume there is 17.9% larger. Its gap on the k-mesh is then 1.99 eV. That gives a mean electronic permittivity of 2.43 and a static one of 5.30, with the lowest vibration at 41 cm⁻¹. That relaxation, and any run in PBEsol with phonons or Berry phases, count in this record's times, but not in its values.", "The remaining notes are on the crystal's structure and ground state.", "The magnetic order is undecided, since the lowest states are too close to rank with confidence."]}, "run_times": {"this_property": ["r²SCAN+rVV10 finite-difference Γ-point phonons with their ground state (15 atoms, 120 k-points, spin-polarised): 6.8 min on 16 vCPUs (AMD EPYC).", "r²SCAN+rVV10 single point with Berry-phase polarisation, 46 runs (15 atoms, 280 k-points, spin-polarised): 20 to 57 s each on 16 vCPUs, summing to 28 min.", "HSE06 single point (15 atoms, 48 k-points, spin-polarised): 42 s on 16 vCPUs (AMD EPYC).", "HSE06 DFPT permittivity and Born charges with their ground state (15 atoms, 48 k-points, further k-points of its own for the field's response, spin-polarised): 6.5 min on 32 vCPUs (AMD EPYC).", "PBEsol+U single point, 4 runs (15 atoms, spin-polarised): from 9 s (24 k-points, light settings) to 17 s (48 k-points) on 4 vCPUs (AMD EPYC), summing to 49 s.", "PBEsol+U search for the lowest filling of the orbitals, 2 runs (15 atoms, spin-polarised, light settings): 7 s (12 k-points) and 18 s (18 k-points) on 4 vCPUs (AMD EPYC).", "PBEsol+U relaxation, 3 runs (15 atoms, spin-polarised): from 11 s (48 k-points, 2 steps) to 24 s (168 k-points, 2 steps) on 16 vCPUs (AMD EPYC), summing to 58 s.", "PBEsol+U single point with band energies, 2 runs (15 atoms, 168 k-points, spin-polarised): 15 s (bands at 145 k-points) and 26 s (bands at 75 k-points) on 16 vCPUs (AMD EPYC).", "PBEsol+U DFPT Γ-point phonons, permittivity and Born charges with their ground state (15 atoms, 75 k-points, further k-points of its own for the field's response, spin-polarised): 1.9 min on 16 vCPUs (AMD EPYC).", "Together these used 14 vCPU-hours."]}}